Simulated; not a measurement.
{"formula": "AgAsSe2", "space_group": "R-3m", "property": "Seebeck coefficient against doping and temperature", "of": {"carriers": "holes"}, "method": {"name": "Boltzmann equation at a constant relaxation time, on HSE06's bands with spin–orbit coupling, as our own script fitted them to its levels and r²SCAN's", "program": "The DFT code and BoltzTraP2 26.3.1", "known_error": "In our tests on five undoped semimetals at 300 K, it had the wrong sign in two, and missed the measured coefficients by 8 to 79 μV/K, while it gave another, Fe₂VAl, a false gap of about 1 eV. In later tests with the DFT code on ScAs and WSi₂, whose bands overlap by over 1 eV, it had the right signs, and missed their small coefficients by up to 7 μV/K. In our tests on 16 doped crystals with gaps under 1 eV in r²SCAN, it missed 66 measured coefficients by 20 μV/K in the median, and nine in ten by under 70."}, "notes": ["BoltzTraP2 interpolated the bands from 810 k-points that symmetry leaves distinct, and misses further points near the edges by about 1 meV.", "The undoped values hang on the gap, and the coefficient above all on the assumption that electrons and holes have the same relaxation time. At 300 K they hold only for a perfect crystal, since a real one's defects can outnumber so few carriers.", "Each mass is that of one parabolic band with as many holes and the same conductivity or Seebeck coefficient. Those are of the holes alone, and count the undoped crystal's own among them.", "The values without an axis are for grains of all orientations side by side.", "While one sign of carrier conducts, the coefficient depends on how the relaxation time changes with energy, and not on its length. The second set of values has scattering in proportion to the density of states, which in doped crystals missed measurements by more, nearly always falling short, and sometimes had the wrong sign.", "The highest power factor is sought among the dopings of 10¹⁷ to 10²¹ per cm³ that give the coefficient the carriers' own sign, and leave the Fermi level within 0.5 eV of the gap.", "Doping only moves the Fermi level in the static crystal's bands, which is crude at 10²¹ per cm³. Phonon drag and polarons are left out, and whether the crystal can be so doped or so heated isn't calculated.", "The remaining notes are on the crystal's structure and ground state.", "A real form can lie above another if it is made at high pressure or temperature. DFT can also misrank two forms, as r²SCAN puts rutile above anatase, and hcp Co above bcc.", "r²SCAN puts Cu's and Ag's filled d levels too high, so such a compound's gap is typically 0.6 to 1.1 eV too narrow, and can close."], "caution": "Some of these results are doubtful; see the notes after them.", "values": {"net_doping_per_cm3": [1e+18, 1e+19, 1e+20, 1e+21], "seebeck_coefficient_microvolt_per_K": {"300 K": [552, 358, 191, 72], "600 K": [59, 418, 289, 118], "900 K": [-32, 73, 307, 149]}, "seebeck_coefficient_with_scattering_by_density_of_states_microvolt_per_K": {"300 K": [453, 261, 96, 52], "600 K": [-216, 214, 202, 92], "900 K": [-178, -130, 194, 123]}, "seebeck_coefficient_by_axis_microvolt_per_K": {"a": {"300 K": [552, 358, 190, 73], "600 K": [44, 414, 289, 119], "900 K": [-38, 66, 306, 150]}, "c": {"300 K": [555, 361, 194, 70], "600 K": [112, 428, 289, 116], "900 K": [-14, 93, 308, 147]}}, "conductivity_over_relaxation_time_1e18_per_ohm_m_s": {"300 K": [0.12, 1.2, 12, 110], "600 K": [0.55, 1.2, 11, 100], "900 K": [3.9, 3.9, 11, 97]}, "conductivity_over_relaxation_time_by_axis_1e18_per_ohm_m_s": {"a": {"300 K": [0.14, 1.4, 13, 120], "600 K": [0.64, 1.4, 12, 110], "900 K": [4.5, 4.4, 12, 110]}, "c": {"300 K": [0.093, 0.93, 9.1, 82], "600 K": [0.38, 0.93, 8.5, 78], "900 K": [2.8, 2.8, 8.3, 74]}}, "undoped_seebeck_coefficient_microvolt_per_K": {"300 K": -97, "600 K": -56, "900 K": -44}, "undoped_seebeck_coefficient_with_scattering_by_density_of_states_microvolt_per_K": {"300 K": -476, "600 K": -261, "900 K": -182}, "undoped_seebeck_coefficient_by_axis_microvolt_per_K": {"a": {"300 K": -139, "600 K": -70, "900 K": -49}, "c": {"300 K": 72, "600 K": -7, "900 K": -27}}, "undoped_conductivity_over_relaxation_time_1e18_per_ohm_m_s": {"300 K": 0.0041, "600 K": 0.56, "900 K": 3.9}, "undoped_conductivity_over_relaxation_time_by_axis_1e18_per_ohm_m_s": {"a": {"300 K": 0.0049, "600 K": 0.65, "900 K": 4.5}, "c": {"300 K": 0.0025, "600 K": 0.38, "900 K": 2.8}}, "undoped_carriers_of_each_sign_per_cm3": {"300 K": 1.3e+16, "600 K": 2e+18, "900 K": 1.5e+19}, "fermi_level_below_the_valence_band_top_eV": {"300 K": [-0.09, -0.03, 0.04, 0.18], "600 K": [-0.21, -0.14, -0.01, 0.16], "900 K": [-0.23, -0.21, -0.08, 0.14]}, "conductivity_mass_in_electron_masses": {"300 K": [0.23, 0.23, 0.24, 0.26], "600 K": [0.25, 0.25, 0.25, 0.28], "900 K": [0.27, 0.27, 0.27, 0.29]}, "seebeck_mass_in_electron_masses": {"300 K": [1.6, 1.6, 1.9, 2.5], "600 K": [2.1, 2.1, 2.2, 2.2], "900 K": [2.1, 2.1, 2.1, 2.0]}, "highest_power_factor_over_relaxation_time_1e10_W_per_m_K2_s": {"300 K": 64, "600 K": 150, "900 K": 220}, "doping_at_that_power_factor_per_cm3": {"300 K": 5e+20, "600 K": 6e+20, "900 K": 8e+20}, "seebeck_coefficient_at_that_power_factor_microvolt_per_K": {"300 K": 107, "600 K": 151, "900 K": 167}, "gap_of_these_bands_eV": 0.36}, "structure": {"cell": {"a": 3.893, "c": 19.609}, "sites": [["Ag", "3a", 0, 0, 0], ["As", "3b", 0, 0, 0.5], ["Se", "6c", 0, 0, 0.2455]], "relaxed_in": "r²SCAN", "starting_structure": "a measured one from the Crystallography Open Database"}, "ground_state": {"method": "r²SCAN", "program": "dft", "energy_above_hull_meV_per_atom": 69, "magnetic_order": "none"}, "notes_on_the_results": {"notes": ["The bands are r²SCAN's, corrected by a fit to HSE06's own levels at 57 k-points. Near the edges the fit misses a point that is left out of it by about 4 meV, on average.", "The bands have a gap of 0.36 eV, against a gap of 0.10 eV in r²SCAN with spin–orbit coupling.", "Within 0.3 eV of their top, the valence bands have maxima at a point near k = (0.21, 0.21, 0) (6 valleys) and at a point near k = (0.16, 0, 1.02) (6 valleys, 0.07 eV lower). Here k is in the reciprocal axes of the conventional cell. Valleys with a barrier of under 15 meV between them count as one.", "The undoped crystal's own electrons and holes change the coefficient by 10 μV/K or more up to 10¹⁹ per cm³ at 600 K and up to 10²⁰ at 900 K, and the second set's often at heavier doping and lower temperature too. Those values, of which some even have their sign reversed, hang on the gap, and on giving electrons and holes the same relaxation time.", "The remaining notes are on the crystal's structure and ground state.", "The crystal lies 69 meV per atom above another structure of this formula, one built by analogy with a form of AgAsS₂, in space group R-3."]}, "run_times": {"this_property": ["r²SCAN+SOC single point with band energies, 5 runs (4 atoms, 256 k-points): from 10 s (bands at 1 k-point) to 18 s (bands at 58 k-points) on 4 vCPUs (AMD EPYC), summing to 70 s.", "r²SCAN+SOC single point with band energies, 6 runs (4 atoms, 256 k-points): from 10 s to 14 s (both of those: bands at 141 k-points) on 16 vCPUs (AMD EPYC), summing to 66 s.", "Gaussian-process model of a hybrid's correction to the bands, 3 runs: 1 to 2 s each on 4 vCPUs (AMD EPYC), summing to 5 s.", "HSE06+SOC single point with band energies, 2 runs (4 atoms, 64 k-points, light settings): 43 s (bands at 20 k-points) and 47 s (bands at 27 k-points) on 16 vCPUs (AMD EPYC).", "BoltzTraP2, band interpolation and Boltzmann transport (4 atoms, 4 bands, 810 irreducible k-points): 48 s on 4 vCPUs (AMD EPYC).", "BoltzTraP2, band interpolation and search for valleys (4 atoms, 4 bands, 810 irreducible k-points): 45 s on 4 vCPUs (AMD EPYC).", "Together these used 53 vCPU-minutes."]}}